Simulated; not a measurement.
{"formula": "ZrO2", "space_group": "P4_2/nmc", "property": "point defect", "of": {"defect": "Li on Zr's site"}, "method": {"name": "HSE06 supercell at one k-point, with the atoms relaxed from where r²SCAN left them after a search in PBEsol, and corrected for its size, with r²SCAN's changes of energy in a larger supercell of 144 atoms", "program": "VASP 6.6.1, with our DFT code for the band gap and the permittivities, and pydefect 0.10.1 for the correction", "known_error": "This sort of defect wasn't checked systematically, but donors' levels deeper than 0.1 eV were 0.3 eV from measured ones on average, and anion vacancies' 0.5 eV; those tests had no larger supercell and no relaxation in the hybrid. This method failed a later check on impurities of many sorts, though it would have passed without the cases in Ge. It missed 11 of 52 measured levels, and we allowed at most a fifth. With each missed one put at a band edge, it was off by 17% of the gap on average, and a guess of mid-gap by 24%. That leaves out 54 more, which it hadn't settled or hadn't been run for. Of the 33 in hosts other than Ge it missed 2, and was off by 9%, against that guess's 24%."}, "notes": ["Charges from +3 to −3 were calculated, in a supercell of 60 atoms whose images lie 9.6 Å apart. There, at one mean-value k-point, away from Γ, VASP relaxed 36 defect structures with PBEsol, and then, with r²SCAN, the best at each charge that the defect held. A relaxation stops, often at its first step in the second functional, once it is predicted to gain under 4 meV more in the first or 8 meV in the second, and that gain is counted. One that runs out of steps may have up to 50 meV left. The size correction (after Kumagai and Oba) uses a static permittivity of 18 to 75 by axis.", "The remaining notes are on the crystal's structure and ground state.", "The gap in r²SCAN is typically 20 to 30% too narrow, by our tests."], "caution": "Some of these results are doubtful; see the notes after them.", "structure": {"origin_choice": 2, "cell": {"a": 3.601, "c": 5.228}, "sites": [["Zr", "2a", 0.75, 0.25, 0.75], ["O", "4d", 0.25, 0.25, 0.0532]], "relaxed_in": "r²SCAN", "starting_structure": "a calculated one from the Materials Project"}, "values": {"host_band_gap_eV": 5.73, "stable_charges": [2, -1, -3], "further_charges_may_be_stable": true, "transition_levels": [{"charges": "+2/-1", "above_valence_band_eV": 1.27, "below_conduction_band_eV": 4.46}, {"charges": "-1/-3", "above_valence_band_eV": 1.81, "below_conduction_band_eV": 3.92}]}, "ground_state": {"method": "r²SCAN", "program": "our DFT code", "energy_above_hull_meV_per_atom": 27, "magnetic_order": "none"}, "notes_on_the_results": {"notes": ["VASP then relaxed the perfect cell and seven of the defect's structures in HSE06, on the same lattice. The perfect cell's atoms moved by up to 0.01 Å, which gained 0.01 eV, and the defect's structures were given the same moves beforehand. The valence-band top is the perfect cell's highest level, moved by r²SCAN's step from its k-point to the true top. The gap of 5.73 eV is HSE06's by our DFT code on r²SCAN's structure, plus the 0.02 eV by which relaxing widened it at the cell's k-point.", "A charge of +3 isn't counted, since its last carriers may belong to the host, and stay near the defect only in so small a cell. But it may be a real state of the defect.", "With r²SCAN, VASP also relaxed the states that are stable or nearly so in a larger supercell, of 144 atoms whose images lie 12.7 Å apart, and corrected them likewise. That changed their energies by +0.13 eV at +2, +0.21 eV at +1, −0.12 eV at 0, −0.17 eV at −1, −0.05 eV at −2 and +0.13 eV at −3. HSE06 wasn't run in that cell, and its energies at those charges are given the same changes. A still larger cell might move a level by up to as much again, either way.", "As the Fermi level rises through the gap, the defect's charge seems to go from +3 to +2, then −1, then −3. (+3/+2) isn't settled, and came out 0.20 eV above the valence-band top and 5.53 eV below the conduction-band bottom. (+2/−1) lies 1.27 eV above the valence-band top and 4.46 eV below the conduction-band bottom. It takes more than one electron at once (negative U), and there the charge +1 lies 0.46 eV higher and 0 lies 0.19 eV higher. (−1/−3) lies 1.81 eV above the valence-band top and 3.92 eV below the conduction-band bottom. It takes more than one electron at once (negative U), and there the charge −2 lies 0.70 eV higher.", "Counting from the valence-band top, the study from r²SCAN's energies, in HSE06's gap of 5.71 eV on r²SCAN's structure, has (+2/−1) at 1.26 eV; (−1/−3) at 1.70 eV.", "At a charge of −3, it has 8 O at 2.12 to 2.60 Å, where Zr had 8 O at 2.07 to 2.41 Å. At a charge of −1, it has 6 O at 1.99 to 2.60 Å, where Zr had 8 O at 2.07 to 2.41 Å (of which 2 O are now 2.64 Å away), and lies 0.4 Å off the site, and one O atom has moved 1.2 Å off its site, and two O have formed a bond of 1.46 Å. At a charge of +2, with one unpaired electron and 89% of the atoms' spin on three O, it has 5 O at 1.84 to 2.28 Å, where Zr had 8 O at 2.07 to 2.41 Å (of which 3 O are now 2.30 to 3.19 Å away), and lies 0.8 Å off the site, and one O atom has moved 1.2 Å towards the defect's site, and two O have formed a bond of 1.33 Å. At a charge of +3, it has 6 O at 1.80 to 2.23 Å, where Zr had 8 O at 2.07 to 2.41 Å (of which 2 O are now 2.45 to 3.08 Å away), and lies 0.8 Å off the site, and one O atom has moved 1.1 Å towards the defect's site, and two O have formed a bond of 1.30 Å.", "The defect's own relaxation in HSE06 gained 0.22 eV at +3, 0.09 eV at +2, 0.15 eV at +1, 0.07 eV at 0, 0.03 eV at −1, 0.05 eV at −2 and 0.01 eV at −3.", "The following capture's numbers are only for information, and aren't settled, since one of its two states isn't counted as stable. At a charge of +2 the defect can capture an electron from the conduction-band bottom, which frees 3.99 eV. The atoms then move, by 7.8 amu^½ Å in mass-weighted distance, and give 4.16 eV to phonons, which is more than that, so it gives off no light. Of that relaxation, 0.28 eV is the correction for the cell's size, mostly for the ions' polarisation beyond it. The motion and its forces are only those within the cell. By the forces that set off that motion, the phonons' mean energy is 21 meV, and so the Huang–Rhys factor is 202. The two states' parabolas cross 0.00 eV up, which is the classical barrier to capture without light. Any error in HSE06's gap passes into these energies. This capture is at the level (+2/+1), 1.73 eV above the valence-band top and 3.99 eV below the conduction-band bottom. That isn't among the levels above, since the state at a charge of +1 misses being stable by 0.46 eV where it comes nearest. In that state, with two unpaired electrons and 85% of the atoms' spin on two O, it has 5 O at 1.90 to 2.14 Å, where Zr had 8 O at 2.07 to 2.41 Å (of which 3 O are now 2.34 to 2.96 Å away), and lies 0.8 Å off the site, and one O atom has moved 1.3 Å towards the defect's site, and two O have formed a bond of 1.22 Å.", "That near the valence-band top, and at so high a charge, (+3/+2) may not lie in the gap at all, given the error of the correction for the cell's size.", "Each charge's spin was chosen at a k-point that splits degenerate levels, and in PBEsol unless another came close there, so a higher one may be the true one. This Li has no valence electron left to give once the defect's charge is −3, so at −1 and +3 the further holes are on the host's atoms. Only the nearest neighbours are listed, so longer bonds may be left out.", "HSE06 often makes so wide a gap too narrow, by a few tenths of an eV or, in the widest, by over 2 eV, so levels may lie further from one edge or both than is given, and one just inside the true gap may be missed.", "The functionals r²SCAN, HSE06 and DD-RSH-CAM agree that this defect can turn positive (a donor level) or negative (an acceptor level), but not on its charges: in r²SCAN and HSE06 it is stable at a charge of +2, −1 and −3; in DD-RSH-CAM at +2, 0, −1 and −3. A level counts here however deep it is, and needn't dope the crystal. Further charges may be stable in HSE06 and DD-RSH-CAM. Of the levels that can be compared, (−1/−3) differs most: r²SCAN, HSE06 and DD-RSH-CAM put it 30%, 32% and 37% of the way up their gaps, and differ by 7% of the gap. These results aren't independent: each hybrid starts from r²SCAN's structures and spins and tries no other charge, and r²SCAN takes HSE06's band edges.", "Across a series of dopants on Zr's site in this crystal, r²SCAN, HSE06 and DD-RSH-CAM mostly agree on the trend of the levels that all three give as values. Among 11 dopants, 37 pairs of those levels have the same charges and lie at least 5% of the gap apart in some functional, and all three put 35 of these pairs in the same order. That leaves out any level that one of them doesn't settle, on which they may agree less. On whether a dopant can turn positive, negative, both or neither anywhere in the gap, they agree for 9 of the 9 whose stable charges all three give.", "The remaining notes are on the crystal's structure and ground state.", "The crystal lies 27 meV per atom above another structure of this formula, a measured one (COD 2300296) in space group P2_1/c."]}, "run_times": {"this_property": ["Our DFT code, r²SCAN single point (6 atoms, 150 k-points): 6 s on 4 vCPUs (Intel Xeon).", "Our DFT code, HSE06 single point with band energies (6 atoms, 72 k-points, bands at 4 k-points): 11 s on 16 vCPUs (AMD EPYC).", "Our DFT code, r²SCAN single point with band energies (6 atoms, 256 k-points, bands at 4 k-points): 9 s on 4 vCPUs (Intel Xeon).", "Our DFT code, r²SCAN DFPT Γ-point phonons, permittivity and Born charges with their ground state (6 atoms, 150 k-points, further k-points of its own for the field's response): 19 s on 4 vCPUs (AMD EPYC).", "pydefect, finite-size charge corrections, 52 runs: 2 to 3 s each on 4 vCPUs, summing to 2.0 min.", "Its runs, timed or not, include those on the perfect crystal, and the semilocal search for the defect's structures."]}}